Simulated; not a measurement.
{"formula": "Ba2CaPd3O6", "space_group": "Fmmm", "property": "surface energy and band edges", "of": {"face": "(1 1 1)", "termination": "O, with CaPdO at 1.29 Å beneath it as cut"}, "method": {"name": "r²SCAN on a slab, with HSE06 for the band edges that are marked so", "program": "dft", "known_error": "In our tests on ten faces, ionisation energies were on average 0.4 eV off in HSE06 and 0.8 in r²SCAN, and up to 1.1 and 1.7 too low (MgO), and seven faces' affinities 0.3 and 0.4 eV off on average, and up to 0.9 and 1.2; the surface energy is untested."}, "notes": ["The band edges are the crystal's own, and leave out the face's states in the gap.", "The cut isn't flat, but goes round some atoms.", "The cut breaks 13.4 Ba–O (2.76 to 2.83 Å) and 6.7 Ca–O (2.37 Å) bonds per nm², besides 1.7 Pd–Pd (3.06 Å) contacts, for the two new faces together.", "The slab is bare and stoichiometric. A learned potential (PET-OMat) chose its cut and starting positions, from which r²SCAN relaxed it, with its middle held. A reconstruction may have been missed.", "The remaining notes are on the crystal's structure and ground state.", "In our tests on compounds of Rh, Ir, Pd, Pt or Au with oxygen or a halogen, the gap in r²SCAN was typically 30 to 50% narrower than HSE06's, which may itself be too wide."], "structure": {"cell": {"a": 8.768, "b": 11.472, "c": 15.015}, "sites": [["Ba", "8f", 0.25, 0.25, 0.25], ["Ba", "8h", 0, 0.2319, 0], ["Ca", "8i", 0, 0, 0.3291], ["Pd", "8g", 0.3257, 0, 0], ["Pd", "16n", 0.1584, 0, 0.1516], ["O", "16m", 0, 0.1175, 0.1947], ["O", "32p", 0.1875, 0.1171, 0.3986]], "relaxed_in": "r²SCAN", "starting_structure": "a measured one from the Crystallography Open Database", "slab": {"atoms": 72, "thickness_A": 19.0, "surface_cell": {"a": 7.22, "b": 8.69, "gamma": 107.8}}}, "values": {"surface_energy_J_per_m2": 0.96, "ionisation_energy_eV": 4.58, "electron_affinity_eV": 2.87, "ionisation_energy_hse06_eV": 5.36, "electron_affinity_hse06_eV": 2.3, "gap_at_face_eV": 1.15, "filled_surface_states_above_valence_top_eV": 0.56, "tensile_surface_stress_averaged_over_directions_N_per_m": 0.9, "outer_atoms_move_out_from_slab_middle_A": {"O": -0.38}}, "ground_state": {"method": "r²SCAN", "program": "dft", "energy_above_hull_meV_per_atom": 0, "magnetic_order": "none"}, "run_times": {"this_property": ["The learned potential PET-OMat, first guess at the structure, which DFT may not use (24 atoms): 11 s on 4 vCPUs (AMD EPYC).", "The learned potential PET-OMat, screening and relaxations of candidate slabs, 3 runs (at most 128 atoms): from 2.5 min (1 face) to 7.0 min (13 faces) on 16 vCPUs (AMD EPYC), summing to 13 min.", "r²SCAN relaxation in a fixed cell, 6 runs (cell with vacuum): from 13 s (48 atoms, 4 k-points, 5 steps) to 94 s (144 atoms, 4 k-points, 5 steps) on 16 vCPUs, summing to 5.9 min.", "r²SCAN single point, 9 runs: from 14 s (48 atoms, 4 k-points, cell with vacuum) to 71 s (96 atoms, 6 k-points, cell with vacuum) on 16 vCPUs, summing to 5.5 min.", "r²SCAN single point, 3 runs: from 14 s (24 atoms, 45 k-points) to 35 s (48 atoms, 4 k-points, cell with vacuum) on 4 vCPUs (Intel Xeon), summing to 65 s.", "r²SCAN single point with band energies, 3 runs (cell with vacuum): from 45 s (72 atoms, 9 k-points, bands at 20 k-points) to 4.7 min (144 atoms, 6 k-points, bands at 14 k-points) on 16 vCPUs, summing to 6.7 min.", "r²SCAN single point with band energies, 2 runs (24 atoms, bands at 1 k-point): 12 s (3×3×3 k-mesh) and 31 s (32 k-points) on 4 vCPUs (Intel Xeon).", "HSE06 single point with band energies (24 atoms, 32 k-points, bands at 5 k-points): 54 s on 16 vCPUs (AMD EPYC).", "HSE06 single point, 3 runs (4 k-points, cell with vacuum): from 78 s (48 atoms) to 6.8 min (96 atoms) on 16 vCPUs (Intel Xeon), summing to 9.4 min.", "Together these used 11 vCPU-hours.", "These runs were for 3 cuts of its faces together."]}}